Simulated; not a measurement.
{"series": "A molecule breaks one of a surface atom's bonds (the etchant: Cl₂; the proton's relay: none; the surface: Ge(110), with one H on each top Ge atom; the site: 1; the atom's end groups at first: Cl; the kind of bond: one to the solid; the earlier steps' gas: HCl)", "what_changes": "the number of earlier steps on that atom, and where an atom has unlike bonds the one that breaks", "about": "These values are gathered from the members' own records, and the series may have further members that aren't given here. A pair of members is compared in the methods that have both. The methods disagree on it if two put it in opposite orders, each by more than any stated margin, and it's otherwise too close to tell if one is within that margin. Signs are counted likewise. A percentage is null where the mean size is within the margin. Agreement between methods doesn't show that they're right.", "quantities": [{"quantity": "the reaction energy, in eV", "methods_and_checks": ["Plane-wave PAW DFT on slabs in the DFT code, with no zero-point terms. A learned potential proposed the structures, r²SCAN+rVV10 converged them, and any other method is a single point on those. Where 17 saddles from the same search were set against experiments, mostly for small molecules on silicon and metals, r²SCAN+rVV10's energy from the gas was off by 0.38 eV on average (70% of their mean size), and too low in 16. Against seven measured activation energies of eliminations from silanes, halodisilanes and germanes in the gas, r²SCAN+rVV10 with zero-point terms was off by 0.18 eV on average (8%), and missed our mark on the changes between like reactions (0.28 eV off, or about 100% of their mean size). On those molecules ωB97M-V (7%) and CCSD(T) (5%) met our marks. The highest step of one atom's removal didn't predict the measured activation energies of eight whole etches of Si and SiO₂, and missed our mark. Three of those, all by halogens or their atoms, had a stage for which no path to a stable product was found, and the other five were off by 0.8 eV on average (about 80%). RPBE has no dispersion term, so can put a state that dispersion binds, as it does a large adsorbed molecule, far too high. The methods' agreement is therefore also counted without it."], "members": [{"member": "0, (*Ge)(*GeH)₂GeCl, bond to *Ge (a back bond)", "note": "Its own record lists a doubt. A search for the etchant's first reaction there has a record of its own.", "r²SCAN+rVV10": -2.19, "HSE06-D3(BJ)": -2.08, "rev-vdW-DF2": -2.06, "RPBE": -1.53, "ωB97M-V": -2.13}, {"member": "1, (*Ge)(*GeH)GeCl₂, bond to *Ge (a back bond)", "note": "Its own record lists a doubt. A search for the etchant's first reaction there has a record of its own. Earlier steps pressed their atoms into a tight place, and the value includes the relief of any strain there.", "r²SCAN+rVV10": -3.54, "HSE06-D3(BJ)": -3.38, "rev-vdW-DF2": -3.28, "RPBE": -3.12, "ωB97M-V": -3.61}], "agreement": {"margin": 0.03, "all methods but RPBE": {"on_each_member's_sign": {"agree": 2, "disagree": 0}, "on_each_pair's_order": {"agree": 1, "disagree": 0}}, "all methods": {"on_each_member's_sign": {"agree": 2, "disagree": 0}, "on_each_pair's_order": {"agree": 1, "disagree": 0}}, "HSE06-D3(BJ) against r²SCAN+rVV10": {"on_each_member's_sign": {"agree": 2, "disagree": 0}, "on_each_pair's_order": {"agree": 1, "disagree": 0}, "mean_difference": 0.135, "mean_absolute_difference_as_percent_of_the_mean_size": 4.7, "mean_absolute_difference_in_changes_between_members_as_percent_of_their_mean_size": 3.7}, "rev-vdW-DF2 against r²SCAN+rVV10": {"on_each_member's_sign": {"agree": 2, "disagree": 0}, "on_each_pair's_order": {"agree": 1, "disagree": 0}, "mean_difference": 0.195, "mean_absolute_difference_as_percent_of_the_mean_size": 6.8, "mean_absolute_difference_in_changes_between_members_as_percent_of_their_mean_size": 9.6}, "ωB97M-V against r²SCAN+rVV10": {"on_each_member's_sign": {"agree": 2, "disagree": 0}, "on_each_pair's_order": {"agree": 1, "disagree": 0}, "mean_difference": -0.005, "mean_absolute_difference_as_percent_of_the_mean_size": 2.3, "mean_absolute_difference_in_changes_between_members_as_percent_of_their_mean_size": 9.6}, "RPBE against r²SCAN+rVV10": {"on_each_member's_sign": {"agree": 2, "disagree": 0}, "on_each_pair's_order": {"agree": 1, "disagree": 0}, "mean_difference": 0.54, "mean_absolute_difference_as_percent_of_the_mean_size": 18.8, "mean_absolute_difference_in_changes_between_members_as_percent_of_their_mean_size": 17.8}}}]}